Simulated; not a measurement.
{"formula": "SrIn2As2", "space_group": "P6_3/mmc", "property": "cell", "units": {"volume": "Å³ per atom", "a": "Å", "c": "Å"}, "notes": ["A calculated cell leaves out zero-point and thermal expansion, unless its method names them.", "The starting structure is a calculated one from the Materials Project, with 10 atoms in the primitive cell.", "A method without structure_from relaxed the crystal itself. Its time sums all of its runs on this crystal, with any search of magnetic orders. A method with structure_from starts from that ground state, whose runs its time leaves out, and so does one with relaxed_again_from, which then relaxes the crystal by its own method. Runs on elements and free atoms, which many crystals share, are mostly left out too. Machines differ, so like runs' times can differ severalfold. K-points are counted before symmetry."], "calculated": {"the local density approximation": [{"method": "LDA", "program": "our DFT code", "values": {"volume": 26.89, "a": 4.184, "c": 17.74}, "vCPU_hours": 0.11, "longest_run": "Our DFT code, LDA single point with band energies (10 atoms, 128 k-points, bands at 67 k-points): 13 s on 4 vCPUs (AMD EPYC)"}], "GGAs": [{"method": "AM05", "program": "VASP 6.6.1", "values": {"volume": 28.03, "a": 4.239, "c": 18.012}}, {"method": "BLYP", "program": "our DFT code", "values": {"volume": 31.22, "a": 4.398, "c": 18.639}, "vCPU_hours": 0.12, "longest_run": "Our DFT code, BLYP single point with band energies (10 atoms, 98 k-points, bands at 53 k-points): 18 s on 4 vCPUs (AMD EPYC)"}, {"method": "PBE", "program": "our DFT code", "values": {"volume": 29.35, "a": 4.301, "c": 18.32}, "vCPU_hours": 0.12, "longest_run": "Our DFT code, PBE relaxation (10 atoms, 98 k-points, 5 steps): 16 s on 4 vCPUs (AMD EPYC)"}, {"method": "PBEsol", "program": "our DFT code", "values": {"volume": 27.85, "a": 4.227, "c": 17.991}, "vCPU_hours": 0.14, "longest_run": "Our DFT code, PBEsol relaxation (10 atoms, 98 k-points, 6 steps): 16 s on 4 vCPUs (AMD EPYC)"}, {"method": "revPBE", "program": "our DFT code", "values": {"volume": 30.17, "a": 4.339, "c": 18.504}, "vCPU_hours": 0.12, "longest_run": "Our DFT code, revPBE relaxation (10 atoms, 98 k-points, 6 steps): 13 s on 4 vCPUs (AMD EPYC)"}, {"method": "RPBE", "program": "our DFT code", "values": {"volume": 30.48, "a": 4.354, "c": 18.569}, "vCPU_hours": 0.16, "longest_run": "Our DFT code, RPBE relaxation (10 atoms, 98 k-points, 7 steps): 17 s on 4 vCPUs (AMD EPYC)"}, {"method": "PBEsol, at 300 K with vibrations, on the crystal relaxed again in that", "program": "Our DFT code; the learned potential PET-OMAD; the learned potential PET-MAD; the learned potential PET-OMat", "relaxed_again_from": "r²SCAN+rVV10", "calculation": "quasi-harmonic phonons", "notes": ["Learned potentials only chose its wavevectors and screened its stability."], "values": {"volume": 28.15}, "details": {"volume": "and 27.85 without them"}, "vCPU_hours": 3.3, "longest_run": "Our DFT code, PBEsol single point (20 atoms, 100 k-points): 71 s on 16 vCPUs (Intel Xeon)"}], "GGAs with dispersion forces": [{"method": "BEEF-vdW", "program": "VASP 6.6.1", "values": {"volume": 30.09, "a": 4.34, "c": 18.447}}, {"method": "optB86b-vdW", "program": "VASP 6.6.1", "values": {"volume": 28.47, "a": 4.261, "c": 18.106}}, {"method": "optB88-vdW", "program": "VASP 6.6.1", "values": {"volume": 28.98, "a": 4.288, "c": 18.197}}, {"method": "PBE+D3", "program": "our DFT code", "values": {"volume": 28.16, "a": 4.241, "c": 18.072}, "vCPU_hours": 0.18, "longest_run": "Our DFT code, PBE+D3 single point with band energies (10 atoms, 128 k-points, bands at 247 k-points): 19 s on 16 vCPUs (Intel Xeon)"}, {"method": "rev-vdW-DF2", "program": "VASP 6.6.1", "values": {"volume": 28.57, "a": 4.266, "c": 18.128}}, {"method": "revPBE+D3", "program": "our DFT code", "values": {"volume": 27.88, "a": 4.225, "c": 18.034}, "vCPU_hours": 0.14, "longest_run": "Our DFT code, revPBE+D3 single point with band energies (10 atoms, 128 k-points, bands at 66 k-points): 18 s on 4 vCPUs (AMD EPYC)"}, {"method": "rVV10", "program": "VASP 6.6.1", "values": {"volume": 29.74, "a": 4.326, "c": 18.349}}, {"method": "vdW-DF-cx", "program": "VASP 6.6.1", "values": {"volume": 28.05, "a": 4.24, "c": 18.018}}, {"method": "vdW-DF2", "program": "VASP 6.6.1", "values": {"volume": 31.96, "a": 4.437, "c": 18.749}}, {"method": "vdW-DF3-opt2", "program": "VASP 6.6.1", "values": {"volume": 28.47, "a": 4.262, "c": 18.101}}], "meta-GGAs": [{"method": "LAK", "program": "VASP 6.6.1", "values": {"volume": 30.02, "a": 4.322, "c": 18.552}}, {"method": "MS2", "program": "VASP 6.6.1", "values": {"volume": 28.23, "a": 4.242, "c": 18.117}}, {"method": "revTPSS", "program": "VASP 6.6.1", "values": {"volume": 28.32, "a": 4.247, "c": 18.13}}, {"method": "r²SCAN", "program": "our DFT code", "values": {"volume": 28.51, "a": 4.251, "c": 18.219}, "vCPU_hours": 0.17, "longest_run": "Our DFT code, r²SCAN single point with band energies (10 atoms, 243 k-points, bands at 244 k-points): 43 s on 4 vCPUs (Intel Xeon)"}, {"method": "r²SCAN", "program": "VASP 6.6.1", "values": {"volume": 28.51, "a": 4.252, "c": 18.207}}, {"method": "r²SCAN+D3", "program": "our DFT code", "values": {"volume": 28.02, "a": 4.227, "c": 18.11}, "vCPU_hours": 0.14, "longest_run": "Our DFT code, r²SCAN+D3 single point with band energies (10 atoms, 128 k-points, bands at 66 k-points): 18 s on 4 vCPUs (AMD EPYC)"}, {"method": "r²SCAN+D4", "program": "our DFT code", "values": {"volume": 28.21, "a": 4.236, "c": 18.154}, "vCPU_hours": 0.17, "longest_run": "Our DFT code, r²SCAN+D4 single point (10 atoms, 54 k-points, spin-polarised): 15 s on 4 vCPUs (AMD EPYC)"}, {"method": "r²SCAN+rVV10", "program": "our DFT code", "values": {"volume": 28.09, "a": 4.229, "c": 18.13}, "vCPU_hours": 0.13, "longest_run": "Our DFT code, r²SCAN+rVV10 single point with band energies (10 atoms, 243 k-points, bands at 96 k-points): 28 s on 4 vCPUs (Intel Xeon 6975P-C)"}, {"method": "SCAN", "program": "VASP 6.6.1", "values": {"volume": 28.25, "a": 4.247, "c": 18.081}}, {"method": "r²SCAN+rVV10, at 300 K with vibrations", "program": "Our DFT code; the learned potential PET-OMAD; the learned potential PET-MAD; the learned potential PET-OMat", "structure_from": "r²SCAN+rVV10", "calculation": "quasi-harmonic phonons", "notes": ["Learned potentials only chose its wavevectors and screened its stability."], "values": {"volume": 28.37}, "details": {"volume": "and 28.09 without them"}, "vCPU_hours": 2.9, "longest_run": "Our DFT code, r²SCAN+rVV10 single point (20 atoms, 60 k-points): 65 s on 16 vCPUs (AMD EPYC)"}], "hybrid functionals": [{"method": "B3LYP", "program": "our DFT code", "values": {"volume": 29.94, "a": 4.33, "c": 18.444}, "vCPU_hours": 2.1, "longest_run": "Our DFT code, B3LYP relaxation (10 atoms, 72 k-points, 6 steps): 4.5 min on 16 vCPUs (Intel Xeon)"}, {"method": "HSE06", "program": "our DFT code", "values": {"volume": 28.49, "a": 4.248, "c": 18.229}, "vCPU_hours": 1.5, "longest_run": "Our DFT code, HSE06 relaxation (10 atoms, 72 k-points, 4 steps): 2.6 min on 16 vCPUs (Intel Xeon)"}, {"method": "HSE06+D3", "program": "our DFT code", "values": {"volume": 27.04, "a": 4.177, "c": 17.894}, "vCPU_hours": 1.1, "longest_run": "Our DFT code, HSE06+D3 relaxation (10 atoms, 72 k-points, 6 steps): 1.8 min on 16 vCPUs (AMD EPYC)"}, {"method": "HSEsol", "program": "our DFT code", "values": {"volume": 27.56, "a": 4.203, "c": 18.013}, "vCPU_hours": 2.5, "longest_run": "Our DFT code, HSEsol relaxation (10 atoms, 72 k-points, 5 steps): 4.9 min on 16 vCPUs (Intel Xeon)"}, {"method": "PBE0", "program": "our DFT code", "values": {"volume": 28.41, "a": 4.244, "c": 18.214}, "vCPU_hours": 1.3, "longest_run": "Our DFT code, PBE0 relaxation (10 atoms, 72 k-points, 5 steps): 3.2 min on 16 vCPUs (Intel Xeon)"}, {"method": "r²SCAN0", "program": "our DFT code", "values": {"volume": 28.08, "a": 4.225, "c": 18.161}, "vCPU_hours": 1.3, "longest_run": "Our DFT code, r²SCAN0 relaxation (10 atoms, 72 k-points, 5 steps): 2.2 min on 16 vCPUs (Intel Xeon)"}, {"method": "r²SCANh", "program": "our DFT code", "values": {"volume": 28.33, "a": 4.241, "c": 18.19}, "vCPU_hours": 0.95, "longest_run": "Our DFT code, r²SCANh relaxation (10 atoms, 72 k-points, 5 steps): 1.7 min on 16 vCPUs (AMD EPYC)"}]}, "without_a_value": [{"methods": ["OFR2 in VASP"], "why": "Our set-up doesn't run it."}, {"methods": ["AFQMC on the volume"], "why": "Our set-up doesn't run it: As it's set up here, AFQMC walks closed shells at one k-point, so it takes only an insulator without moments, and this crystal isn't one."}]}